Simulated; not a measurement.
{"formula": "BaNiIrO6", "space_group": "P312", "property": "barrier to an ion's migration", "of": {"ion": "Ba", "charge": 2, "mechanism": "vacancy", "path": "the easiest"}, "method": {"name": "a search for hops in the learned potential PET-OMat, which gave no path to be calculated in r²SCAN+U (U = 2.4 eV on Ni)", "program": "UPET 0.3.1 and ASE 3.30", "known_error": "For doubly charged ions in magnets we have compared only two barriers with measurements, and r²SCAN+U was within the measured range for Co in CoO, and 0.4 eV above it for Ni in NiO, where half of that came from a saddle that ended in a higher electronic state."}, "notes": ["Within one search, any second potential only recalculates the energies, with no atom moved, and its figures aren't given here.", "The values leave out spin–orbit coupling.", "The remaining notes are on the crystal's structure and ground state.", "The magnetic orders were compared without spin–orbit coupling, which is strong on Ir, and can change which is lowest.", "r²SCAN+U can choose the wrong magnetic order, or give one to a crystal that really has none."], "caution": "Some of these results are doubtful; see the notes after them.", "values": {"barrier_eV": null}, "structure": {"cell": {"a": 5.035, "c": 5.815}, "sites": [["Ba", "1a", 0, 0, 0], ["Ni", "1d", "1/3", "2/3", 0.5], ["Ir", "1f", "2/3", "1/3", 0.5], ["O", "6l", 0.3713, -0.0082, 0.6799]], "relaxed_in": "r²SCAN+U (U = 2.4 eV on Ni)", "starting_structure": "a calculated one from the Alexandria database"}, "ground_state": {"method": "r²SCAN+U", "program": "dft", "energy_above_hull_meV_per_atom": 64, "magnetic_order": "antiferromagnetic"}, "notes_on_the_results": {"notes": ["No barrier is given, since the perfect crystal is unstable in the learned potential PET-OMat: relaxed from small random shifts, its atoms end up to 0.5 Å from their sites, and its energy falls by 9 meV per atom, which is too far for the search to follow hops between those sites. That rests on structures that the potential relaxed and DFT didn't.", "The remaining notes are on the crystal's structure and ground state.", "In its magnetic order, a distortion shifts atoms by up to 0.01 Å, which is averaged out in the structure that is given.", "The crystal has moments on Ir, which has no U, and in our tests on such compounds the gap in r²SCAN+U was typically a third of HSE06's."]}, "run_times": {"this_property": ["The learned potential PET-OMat, relaxations and nudged elastic bands for a vacancy's hops, unfinished (71 atoms): 33 s on 16 vCPUs (AMD EPYC)."]}}